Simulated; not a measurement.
{"formula": "C6H12Cl6N8O2P6", "space_group": "P-1", "property": "refractive index and optical absorption", "method": {"name": "r²SCAN+rVV10 by independent particles, moved to HSE06's gap, without excitons, local fields, phonons or spin–orbit coupling", "program": "dft", "known_error": "In our tests on three crystals of molecules or rare-gas atoms the refractive index was 6 to 9% too high, partly because their relaxed cells are denser than the measured ones."}, "notes": ["The onsets rest on HSE06's gap, which is too narrow in such crystals, and leave out excitons, which lower a real edge and so take back much of that error, or reverse it. In our two tests, that gap lay 0.3 and 0.4 eV above the measured edge of absorption.", "Coordinates of k are in the reciprocal axes of the conventional cell.", "The remaining notes are on the crystal's structure and ground state.", "In a crystal of molecules, the gap in r²SCAN+rVV10 was typically 35 to 45% narrower than by G₀W₀ in our tests."], "values": {"refractive_index_at_long_wavelengths": 1.72, "electronic_permittivity": 2.95, "refractive_index_at_589_nm": 1.74, "refractive_index_at_589_nm_by_polarisation": {"at 52° from a": 1.72, "at 12° from c": 1.74, "at 29° from b": 1.75}, "birefringence_at_long_wavelengths": 0.026, "birefringence_at_589_nm": 0.028, "abbe_number": 52, "onset_of_direct_absorption_at_1_per_μm_eV": 5.57, "onset_above_band_gap_eV": 0.05, "onset_of_direct_absorption_at_10_per_μm_eV": 6.74, "direct_absorption_at_589_nm_per_μm": 0, "efficiency_of_an_ideal_solar_cell_0.5_μm_thick_by_direct_absorption_percent": 0.0}, "structure": {"cell": {"a": 8.016, "b": 8.458, "c": 9.208, "alpha": 104.46, "beta": 100.44, "gamma": 116.2}, "sites": [["C", "2i", 0.0428, 0.2194, 0.4243], ["C", "2i", 0.1095, 0.8701, 0.7412], ["C", "2i", 0.2437, 0.788, 0.748], ["H", "2i", 0.0729, 0.118, 0.4588], ["H", "2i", 0.0319, 0.8421, 0.8257], ["H", "2i", 0.1805, 0.3378, 0.4326], ["H", "2i", 0.1607, 0.6339, 0.711], ["H", "2i", 0.2004, 0.0241, 0.7778], ["H", "2i", 0.3461, 0.8462, 0.8685], ["P", "2i", 0.2337, 0.7775, 0.4505], ["P", "2i", 0.3261, 0.6248, 0.1951], ["P", "2i", 0.4036, 0.9902, 0.2764], ["O", "2i", 0.0171, 0.6926, 0.4533], ["N", "2i", 0.2361, 0.6054, 0.3323], ["N", "2i", 0.3054, 0.9648, 0.4092], ["N", "2i", 0.361, 0.8379, 0.6406], ["N", "2i", 0.3817, 0.8068, 0.1514], ["Cl", "2i", 0.1414, 0.3909, 0.9968], ["Cl", "2i", 0.2864, 0.0979, 0.1444], ["Cl", "2i", 0.4355, 0.4057, 0.7602]], "relaxed_in": "r²SCAN+rVV10", "starting_structure": "a measured one from the Crystallography Open Database"}, "ground_state": {"method": "r²SCAN+rVV10", "program": "dft", "energy_above_hull_meV_per_atom": 159, "magnetic_order": "none"}, "notes_on_the_results": {"notes": ["Every transition is moved up by 1.03 eV, which makes the least direct gap 5.56 eV, as in HSE06. The band gap in HSE06 is 5.52 eV, and without phonons nothing is absorbed between the two.", "The transition across r²SCAN+rVV10's least direct gap, at a point near k = (−0.25, 0.54, 0.26), is weak: its Kane energy 2|p|²/m is 0.06 eV, as a mean over polarisations. The first transition at that point whose mean Kane energy is 1 eV or more lies 2.49 eV higher.", "Some polarisation reaches 1 per μm at 5.56 eV, and each has done so by 6.22 eV. But they don't all reach it at once until 6.68 eV.", "Up to 13 eV, the mean ε₂, smoothed by 0.1 eV, has peaks of 0.72 at 6.9 eV, 3.9 at 10.9 eV and 4.5 at 11.5 eV."]}, "run_times": {"this_property": ["HSE06 single point with band energies (40 atoms, 18 k-points, bands at 8 k-points): 23 s on 32 vCPUs (AMD EPYC).", "r²SCAN+rVV10 single point with independent-particle optics (40 atoms, 48 k-points, 193 bands, k·p interpolation between the k-points): 31 s on 16 vCPUs (AMD EPYC).", "r²SCAN+rVV10 single point with independent-particle optics (40 atoms, 48 k-points, 1 k-point for the optics, 72 empty bands): 24 s on 16 vCPUs (AMD EPYC).", "Together these used 27 vCPU-minutes."]}}